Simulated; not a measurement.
{"series": "Core levels after adsorption of water and the alcohols, ROH, on bare TiN(100)", "what_changes": "the group R", "about": "These values are gathered from the members' own records, and the series may have further members that aren't given here. A pair of members is compared in the methods that have both. The methods disagree on it if two put it in opposite orders, each by more than any stated margin, and it's otherwise too close to tell if one is within that margin. Signs are counted likewise. A percentage is null where the mean size is within the margin. Agreement between methods doesn't show that they're right.", "quantities": [{"quantity": "O 1s binding energy from the Fermi level, in eV", "methods_and_checks": ["Plane-wave PAW DFT in VASP 6.6.1, as the difference of total energies with and without a core hole, corrected on a surface for the hole's periodic images. Each functional takes the same structure, which r²SCAN+rVV10 in our DFT code relaxed, mostly from a learned potential's proposal. Each element's binding energies are tied to one measured line, so the functionals' agreement on their size shows little, and it's their changes between members that test them. The runs have a frozen core, and on our test molecules r²SCAN's 2p shifts of Al, Si, P and S were on average 6 to 7% larger than all-electron PySCF's, by up to 0.6 eV, and some metals' were off by as large a share or more. A small shift whose initial- and final-state parts nearly cancel can be off by a larger one. A member with unlike atoms of an element gives the sort that its note names. Unless the quantity names an element, that atom can be of another element from one member to the next, as the one that binds comes first. Outside metals each face has its own zero, its vacuum level, so a change of binding energy between faces includes that of their potentials, and spectra wouldn't show it as it stands. Members can differ in their site and coverage, and their own records have the known errors."], "members": [{"member": "H2O", "note": "1s of O in H2O, bonded to 2 H, and to Ti of the surface; its sort is unchecked against measurements", "r²SCAN": 534.26, "RPBE": 534.08, "PBEsol": 534.08}, {"member": "MeOH", "note": "1s of O in MeOH, bonded to H and C, and to Ti of the surface; its sort is unchecked against measurements", "r²SCAN": 534.45, "RPBE": 534.3, "PBEsol": 534.32}, {"member": "EtOH", "note": "1s of O in EtOH, bonded to H and C, and to Ti of the surface; its own record has a doubt; its sort is unchecked against measurements. With a hole in every cell the work function is under 2 eV, so the species probably draws too many electrons.", "r²SCAN": 534.26, "RPBE": 534.12, "PBEsol": 534.12}, {"member": "iPrOH", "note": "1s of O in iPrOH, bonded to H and C, and to Ti of the surface; its own record has a doubt; its sort is unchecked against measurements. With a hole in every cell the work function is under 2 eV, so the species probably draws too many electrons.", "r²SCAN": 534.22, "RPBE": 534.09, "PBEsol": 534.06}, {"member": "BuOH", "note": "1s of O in BuOH, bonded to H and C, and to Ti of the surface; its own record has a doubt; its sort is unchecked against measurements. With a hole in every cell the work function is under 2 eV, so the species probably draws too many electrons.", "r²SCAN": 534.31, "RPBE": 534.16, "PBEsol": 534.16}], "agreement": {"margin": 0.1, "all methods": {"on_each_member's_sign": {"agree": 5, "disagree": 0}, "on_each_pair's_order": {"agree": 4, "disagree": 0, "too_close_to_tell": 6}}, "RPBE against r²SCAN": {"on_each_member's_sign": {"agree": 5, "disagree": 0}, "on_each_pair's_order": {"agree": 4, "disagree": 0, "too_close_to_tell": 6}, "mean_difference": -0.15, "mean_absolute_difference_as_percent_of_the_mean_size": 0.0, "mean_absolute_difference_in_changes_between_members_as_percent_of_their_mean_size": 21.6}, "PBEsol against r²SCAN": {"on_each_member's_sign": {"agree": 5, "disagree": 0}, "on_each_pair's_order": {"agree": 4, "disagree": 0, "too_close_to_tell": 6}, "mean_difference": -0.152, "mean_absolute_difference_as_percent_of_the_mean_size": 0.0, "mean_absolute_difference_in_changes_between_members_as_percent_of_their_mean_size": 23.5}}}, {"quantity": "shift of the named atom's line from the free molecule's, in eV", "methods_and_checks": ["Plane-wave PAW DFT in VASP 6.6.1, as the difference of total energies with and without a core hole, corrected on a surface for the hole's periodic images. Each functional takes the same structure, which r²SCAN+rVV10 in our DFT code relaxed, mostly from a learned potential's proposal. Each element's binding energies are tied to one measured line, so the functionals' agreement on their size shows little, and it's their changes between members that test them. The runs have a frozen core, and on our test molecules r²SCAN's 2p shifts of Al, Si, P and S were on average 6 to 7% larger than all-electron PySCF's, by up to 0.6 eV, and some metals' were off by as large a share or more. A small shift whose initial- and final-state parts nearly cancel can be off by a larger one. A member with unlike atoms of an element gives the sort that its note names. Unless the quantity names an element, that atom can be of another element from one member to the next, as the one that binds comes first. Outside metals each face has its own zero, its vacuum level, so a change of binding energy between faces includes that of their potentials, and spectra wouldn't show it as it stands. Members can differ in their site and coverage, and their own records have the known errors."], "members": [{"member": "H2O", "note": "1s of O in H2O, bonded to 2 H, and to Ti of the surface; counted from free H2O's O bonded to 2 H; its sort is unchecked against measurements", "r²SCAN": -2.93, "RPBE": -3.19, "PBEsol": -2.91}, {"member": "MeOH", "note": "1s of O in MeOH, bonded to H and C, and to Ti of the surface; counted from free MeOH's O bonded to H and C; its sort is unchecked against measurements", "r²SCAN": -1.94, "RPBE": -2.16, "PBEsol": -1.95}, {"member": "EtOH", "note": "1s of O in EtOH, bonded to H and C, and to Ti of the surface; counted from free EtOH's O bonded to H and C; its own record has a doubt; its sort is unchecked against measurements. With a hole in every cell the work function is under 2 eV, so the species probably draws too many electrons.", "r²SCAN": -1.79, "RPBE": -1.98, "PBEsol": -1.81}, {"member": "iPrOH", "note": "1s of O in iPrOH, bonded to H and C, and to Ti of the surface; counted from free iPrOH's O bonded to H and C; its own record has a doubt; its sort is unchecked against measurements. With a hole in every cell the work function is under 2 eV, so the species probably draws too many electrons.", "r²SCAN": -1.57, "RPBE": -1.74, "PBEsol": -1.59}, {"member": "BuOH", "note": "1s of O in BuOH, bonded to H and C, and to Ti of the surface; counted from free BuOH's O bonded to H and C; its own record has a doubt; its sort is unchecked against measurements. With a hole in every cell the work function is under 2 eV, so the species probably draws too many electrons.", "r²SCAN": -1.63, "RPBE": -1.81, "PBEsol": -1.64}], "agreement": {"margin": 0.1, "all methods": {"on_each_member's_sign": {"agree": 5, "disagree": 0}, "on_each_pair's_order": {"agree": 9, "disagree": 0, "too_close_to_tell": 1}}, "RPBE against r²SCAN": {"on_each_member's_sign": {"agree": 5, "disagree": 0}, "on_each_pair's_order": {"agree": 9, "disagree": 0, "too_close_to_tell": 1}, "mean_difference": -0.204, "mean_absolute_difference_as_percent_of_the_mean_size": 10.3, "mean_absolute_difference_in_changes_between_members_as_percent_of_their_mean_size": 7.3}, "PBEsol against r²SCAN": {"on_each_member's_sign": {"agree": 5, "disagree": 0}, "on_each_pair's_order": {"agree": 9, "disagree": 0, "too_close_to_tell": 1}, "mean_difference": -0.008, "mean_absolute_difference_as_percent_of_the_mean_size": 0.8, "mean_absolute_difference_in_changes_between_members_as_percent_of_their_mean_size": 3.0}}}, {"quantity": "shift from the substrate's own line, of a surface atom that the species has changed, in eV", "methods_and_checks": ["Plane-wave PAW DFT in VASP 6.6.1, as the difference of total energies with and without a core hole, corrected on a surface for the hole's periodic images. Each functional takes the same structure, which r²SCAN+rVV10 in our DFT code relaxed, mostly from a learned potential's proposal. Each element's binding energies are tied to one measured line, so the functionals' agreement on their size shows little, and it's their changes between members that test them. The runs have a frozen core, and on our test molecules r²SCAN's 2p shifts of Al, Si, P and S were on average 6 to 7% larger than all-electron PySCF's, by up to 0.6 eV, and some metals' were off by as large a share or more. A small shift whose initial- and final-state parts nearly cancel can be off by a larger one. A member with unlike atoms of an element gives the sort that its note names. Unless the quantity names an element, that atom can be of another element from one member to the next, as the one that binds comes first. Outside metals each face has its own zero, its vacuum level, so a change of binding energy between faces includes that of their potentials, and spectra wouldn't show it as it stands. Members can differ in their site and coverage, and their own records have the known errors."], "members": [{"member": "H2O", "note": "2p3/2 of surface Ti bonded to 5 N, and to O of the species; its sort is unchecked against measurements", "r²SCAN": 0.14, "RPBE": 0.11, "PBEsol": 0.11}, {"member": "MeOH", "note": "2p3/2 of surface Ti bonded to 5 N, and to O of the species; its sort is unchecked against measurements", "r²SCAN": 0.16, "RPBE": 0.12, "PBEsol": 0.13}, {"member": "EtOH", "note": "2p3/2 of surface Ti bonded to 5 N, and to O of the species; its sort is unchecked against measurements", "r²SCAN": 0.16, "RPBE": 0.13, "PBEsol": 0.13}, {"member": "iPrOH", "note": "2p3/2 of surface Ti bonded to 5 N, and to O of the species; its sort is unchecked against measurements", "r²SCAN": 0.17, "RPBE": 0.13, "PBEsol": 0.13}, {"member": "BuOH", "note": "2p3/2 of surface Ti bonded to 5 N, and to O of the species; its sort is unchecked against measurements", "r²SCAN": 0.16, "RPBE": 0.12, "PBEsol": 0.13}], "agreement": {"margin": 0.1, "all methods": {"on_each_member's_sign": {"agree": 5, "disagree": 0}, "on_each_pair's_order": {"agree": 0, "disagree": 0, "too_close_to_tell": 10}}, "RPBE against r²SCAN": {"on_each_member's_sign": {"agree": 5, "disagree": 0}, "on_each_pair's_order": {"agree": 0, "disagree": 0, "too_close_to_tell": 10}, "mean_difference": -0.036, "mean_absolute_difference_as_percent_of_the_mean_size": 22.8, "mean_absolute_difference_in_changes_between_members_as_percent_of_their_mean_size": null}, "PBEsol against r²SCAN": {"on_each_member's_sign": {"agree": 5, "disagree": 0}, "on_each_pair's_order": {"agree": 0, "disagree": 0, "too_close_to_tell": 10}, "mean_difference": -0.032, "mean_absolute_difference_as_percent_of_the_mean_size": 20.3, "mean_absolute_difference_in_changes_between_members_as_percent_of_their_mean_size": null}}}, {"quantity": "C 1s binding energy from the Fermi level, in eV", "methods_and_checks": ["Plane-wave PAW DFT in VASP 6.6.1, as the difference of total energies with and without a core hole, corrected on a surface for the hole's periodic images. Each functional takes the same structure, which r²SCAN+rVV10 in our DFT code relaxed, mostly from a learned potential's proposal. Each element's binding energies are tied to one measured line, so the functionals' agreement on their size shows little, and it's their changes between members that test them. The runs have a frozen core, and on our test molecules r²SCAN's 2p shifts of Al, Si, P and S were on average 6 to 7% larger than all-electron PySCF's, by up to 0.6 eV, and some metals' were off by as large a share or more. A small shift whose initial- and final-state parts nearly cancel can be off by a larger one. A member with unlike atoms of an element gives the sort that its note names. Unless the quantity names an element, that atom can be of another element from one member to the next, as the one that binds comes first. Outside metals each face has its own zero, its vacuum level, so a change of binding energy between faces includes that of their potentials, and spectra wouldn't show it as it stands. Members can differ in their site and coverage, and their own records have the known errors."], "members": [{"member": "MeOH", "note": "1s of C in MeOH, bonded to 3 H and O; its sort is unchecked against measurements", "r²SCAN": 287.91, "RPBE": 287.69, "PBEsol": 287.63}, {"member": "EtOH", "note": "1s of C in EtOH, bonded to 2 H, O and C; its own record has a doubt; its sort is unchecked against measurements. With a hole in every cell the work function is under 2 eV, so the species probably draws too many electrons.", "r²SCAN": 287.97, "RPBE": 287.77, "PBEsol": 287.73}, {"member": "iPrOH", "note": "1s of C in iPrOH, bonded to H, O and 2 C; its own record has a doubt; its sort is unchecked against measurements. With a hole in every cell the work function is under 2 eV, so the species probably draws too many electrons.", "r²SCAN": 288.08, "RPBE": 287.93, "PBEsol": 287.88}, {"member": "BuOH", "note": "1s of C in BuOH, bonded to 2 H, O and C; its own record has a doubt; its sort is unchecked against measurements. With a hole in every cell the work function is under 2 eV, so the species probably draws too many electrons.", "r²SCAN": 287.99, "RPBE": 287.79, "PBEsol": 287.76}], "agreement": {"margin": 0.1, "all methods": {"on_each_member's_sign": {"agree": 4, "disagree": 0}, "on_each_pair's_order": {"agree": 2, "disagree": 0, "too_close_to_tell": 4}}, "RPBE against r²SCAN": {"on_each_member's_sign": {"agree": 4, "disagree": 0}, "on_each_pair's_order": {"agree": 2, "disagree": 0, "too_close_to_tell": 4}, "mean_difference": -0.193, "mean_absolute_difference_as_percent_of_the_mean_size": 0.1, "mean_absolute_difference_in_changes_between_members_as_percent_of_their_mean_size": null}, "PBEsol against r²SCAN": {"on_each_member's_sign": {"agree": 4, "disagree": 0}, "on_each_pair's_order": {"agree": 2, "disagree": 0, "too_close_to_tell": 4}, "mean_difference": -0.238, "mean_absolute_difference_as_percent_of_the_mean_size": 0.1, "mean_absolute_difference_in_changes_between_members_as_percent_of_their_mean_size": null}}}]}